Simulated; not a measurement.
{"formula": "PuHCl6", "space_group": "C2/c", "property": "magnetic ground state among collinear orders", "method": {"name": "r²SCAN+rVV10", "program": "dft", "known_error": "On compounds of Ce, Yb and the actinides in our tests, it told rightly whether a magnet has a net moment or is an antiferromagnet in 29 of 41, and gave moments to 30 of 43 that have no magnetic order."}, "notes": ["The moments are spins alone, and a site's is that within a sphere whose radius is about 0.4 of its atom's shortest bond.", "A label such as Cl1 counts that element's sites, in the structure's order.", "The values with spin–orbit coupling rest on a further run, with no atom moved and the spins started along c. All the others leave it out. A small change in an actinide's spin doesn't show that the coupling matters little.", "A partly filled 5f shell has several states in r²SCAN, and a calculation can end in one that is up to 0.1 eV per atom above the lowest, with another gap and another ranking of the magnetic orders.", "The moments on plutonium are the spins alone, without the orbital moment, which opposes the spin and is usually as large or larger. The real moments on plutonium, and their order, may be quite different, or they may vanish.", "r²SCAN puts the filled 5f levels of plutonium too high and the empty ones too low, so the real gap may be much wider than r²SCAN's, as it was by 1.5 to 2 eV in our tests of three dioxides."], "caution": "Some of these results are doubtful; see the notes after them.", "structure": {"cell": {"a": 10.114, "b": 8.893, "c": 10.029, "beta": 95.36}, "sites": [["Pu", "4c", 0.25, 0.25, 0], ["H", "4e", 0, 0.7075, 0.25], ["Cl", "8f", 0.0361, 0.3233, 0.08], ["Cl", "8f", 0.1533, 0.2939, 0.7478], ["Cl", "8f", 0.1761, 0.0129, 0.4888]], "relaxed_in": "r²SCAN+rVV10", "starting_structure": "a calculated one from the Alexandria database"}, "values": {"magnetic_order": "ferromagnetic", "kind_of_order_is_decided_in_this_method": false, "net_moment_μB_per_formula_unit": 3.0, "magnetisation_T": 0.16, "site_moments_μB": {"Pu": 3.2, "Cl1": -0.09, "Cl3": -0.1}, "with_spin_orbit": {"sizes_of_spin_moments_μB": {"Pu": 2.96}, "net_spin_moment_μB_per_formula_unit": 2.85}, "without_it_on_the_same_k_points": {"sizes_of_spin_moments_μB": {"Pu": 3.2}, "net_spin_moment_μB_per_formula_unit": 3.0}, "list_of_orders": [{"order": "spins opposed in all of the Pu–Pu pairs at 6.70 Å, all at 6.73 Å and none at 6.78 Å", "energy_meV_per_magnetic_atom": -0.2}, {"order": "spins opposed in half of the Pu–Pu pairs at 6.70 Å, half at 6.73 Å and all at 6.78 Å", "energy_meV_per_magnetic_atom": -0.1}, {"order": "spins opposed in half of the Pu–Pu pairs at 6.70 Å, all at 6.73 Å and half at 6.78 Å", "energy_meV_per_magnetic_atom": 0.0}, {"order": "parallel spins", "energy_meV_per_magnetic_atom": 0}]}, "ground_state": {"method": "r²SCAN+rVV10", "program": "dft", "energy_above_hull_meV_per_atom": 112}, "notes_on_the_results": {"notes": ["By their coarse meshes of k-points, the list's energies can be several meV off.", "The lowest orders that were compared lie within 1 meV per magnetic atom of each other, so in this method the crystal would order only below about 10 K, if at all, unless other pairs of spins couple more strongly.", "The crystal's relaxation moved far from the starting structure.", "The magnetic order is undecided, since the lowest states are too close to rank with confidence. One of them has opposed spins and no net moment, and the values are for another.", "No state is clearly lower than this one, of those found from 14 collinear starts. The list's distances and energies, per Pu, are from rougher runs with fewer k-points, on the structure relaxed from parallel spins. With the full k-points, and relaxed only where that promised a gain, the best other state lies 0.1 meV per Pu lower. That is so slight that parallel spins are shown by convention. In the rougher runs, an opposed order at +0.1 meV per Pu has a gap in r²SCAN+rVV10 that is 0.07 eV wider than parallel spins'. The list leaves out further states, from 0.0 up."]}}